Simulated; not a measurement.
{"formula": "Hf0.619Pt0.381Se2", "space_group": "P-3m1", "property": "random alloy", "of": {"alloy": "Hf1-xPtxSe2", "x": 0.381}, "method": {"name": "r²SCAN+rVV10 on a special quasirandom cell of 63 atoms, at 0 K and without the entropy of mixing; the gap is HSE06's without spin–orbit coupling, from that cell's highest filled level to its lowest empty one", "program": "The DFT code, and icet 4.0 for the arrangement", "known_error": "In our tests on nine compounds of Pd, Pt or Ir without moments, none an oxide, fluoride or chloride, HSE06 missed the measured gap by 0.3 eV on average, either way."}, "notes": ["The gap is that of one small arrangement, whose outermost levels may lie on a few atoms, so it can differ in a larger cell.", "Spin–orbit coupling is left out, which may narrow the gap.", "The distances are means over each shared site's 6 nearest atoms.", "The formation energy is relative to hcp Hf, fcc Pt and trigonal Se.", "Our list of phases has no other structure of this formula, so none was compared."], "values": {"band_gap_eV": 1.18, "mixing_energy_meV_per_atom": 59.0, "interaction_parameter_eV_per_shared_site": 0.75, "formation_energy_eV_per_atom": -1.066, "density_g_per_cm3": 7.85, "volume_Å3_per_atom": 24.16, "volume_above_vegards_law_percent": 2.1, "mean_nearest_neighbour_distances_Å": {"Hf–Se": 2.66, "Pt–Se": 2.54}}, "structure": {"cell": {"a": 3.671, "c": 6.214}, "sites": [[{"Hf": 0.619, "Pt": 0.381}, "1a", 0, 0, 0], ["Se", "2d", "1/3", "2/3", 0.2464]], "relaxed_in": "r²SCAN+rVV10", "starting_structure": "one between the relaxed HfSe2 and PtSe2, both begun in the structure of HfSe2, which is a calculated one from the Materials Project"}, "ground_state": {"method": "r²SCAN+rVV10", "program": "dft", "energy_above_hull_meV_per_atom": 59}, "notes_on_the_results": {"notes": ["Neither end member was found to have moments, and the cell was calculated without spin. Another cell, which was started with parallel spins on Pt, gave a mixing energy of 59.0 meV per atom, at x = 0.381.", "The structure is the supercell's average, in HfSe2's symmetry, and the atoms lie up to 0.26 Å from its sites. A learned potential took the relaxation's first steps, and DFT finished it."]}, "run_times": {"this_property": ["r²SCAN+rVV10 single point, 8 runs (3 atoms): from 4 s (196 k-points) to 8 s (700 k-points, spin-polarised, light settings) on 4 vCPUs, summing to 46 s.", "r²SCAN+rVV10 single point, 2 runs (63 atoms, 80 k-points): 5.3 to 5.5 min each on 16 vCPUs (AMD EPYC).", "r²SCAN+rVV10 relaxation, 6 runs (3 atoms): from 5 s (245 k-points, 4 steps) to 17 s (600 k-points, 3 steps) on 4 vCPUs, summing to 61 s.", "r²SCAN+rVV10 relaxation, 4 runs: from 15 s (3 atoms, 3,888 k-points, 6 steps) to 8.6 min (63 atoms, 36 k-points, spin-polarised, 4 steps) on 16 vCPUs (AMD EPYC), summing to 20 min.", "r²SCAN+rVV10 single point with band energies, 5 runs (3 atoms): from 6 s (320 k-points, bands at 30 k-points) to 12 s (320 k-points, bands at 207 k-points) on 4 vCPUs, summing to 43 s.", "r²SCAN+rVV10 single point with band energies, 3 runs: from 9 s (3 atoms, 864 k-points, bands at 1,251 k-points) to 6.3 min (63 atoms, 18 k-points, bands at 52 k-points) on 16 vCPUs (AMD EPYC), summing to 12 min.", "r²SCAN+rVV10+SOC single point with band energies (3 atoms, 196 k-points, bands at 10 k-points): 5 s on 4 vCPUs (AMD EPYC).", "r²SCAN+rVV10+SOC single point with band energies (3 atoms, 196 k-points, with a search for the band edges over many further k-points): 3 s on 16 vCPUs (AMD EPYC).", "The learned potential PET-MAD, first guess at the structure, which DFT may not use (3 atoms): 11 s on 4 vCPUs (AMD EPYC).", "The learned potential PET-OMat, relaxations of the shaken end members, with the choice of their supercell (63 atoms): 22 s on 4 vCPUs (AMD EPYC).", "icet and the learned potential PET-OMat, search for a special quasirandom structure, and its relaxation to start DFT from (63 atoms): 49 s on 4 vCPUs (AMD EPYC).", "r²SCAN+rVV10 relaxation, unconverged, 2 runs (63 atoms, 36 k-points, 6 steps): 7.5 min and 15 min (spin-polarised) on 16 vCPUs (AMD EPYC).", "HSE06 single point with band energies (63 atoms, 4 k-points, bands at 3 k-points): 6.6 min on 32 vCPUs (AMD EPYC).", "HSE06 single point (63 atoms, 4 k-points): 34 min on 32 vCPUs (AMD EPYC).", "Together these used 39 vCPU-hours.", "Of these, the runs added for a random alloy's supercell (methods run: r²SCAN+rVV10, a learned potential, HSE06) used 39 vCPU-hours.", "A calculation may also rest on runs that weren't added for it.", "Its runs, timed or not, include those on its pure end members."]}}